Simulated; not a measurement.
{"formula": "Y2O3", "space_group": "Ia-3", "property": "point defect", "of": {"defect": "Sn on Y's site", "site": ["Y", "8a", 0, 0, 0]}, "method": {"name": "HSE06 supercell at one k-point, with the atoms relaxed from where r²SCAN left them after a search in PBEsol, and corrected for its size, with r²SCAN's changes of energy in a larger supercell of 160 atoms", "program": "VASP 6.6.1, with our DFT code for the band gap and the permittivities, and pydefect 0.10.1 for the correction", "known_error": "Twenty donors' levels were 0.13 eV from measured ones on average, but the eight deeper than 0.1 eV were 0.3 off and the worst 1.2; those tests had no larger supercell and no relaxation in the hybrid. This method failed a later check on impurities of many sorts, though it would have passed without the cases in Ge. It missed 11 of 52 measured levels, and we allowed at most a fifth. With each missed one put at a band edge, it was off by 17% of the gap on average, and a guess of mid-gap by 24%. That leaves out 54 more, which it hadn't settled or hadn't been run for. Of the 33 in hosts other than Ge it missed 2, and was off by 9%, against that guess's 24%."}, "notes": ["Only the nearest neighbours are listed, so longer bonds may be left out. An element's sites are numbered in the order in which the structure lists them.", "The remaining notes are on the crystal's structure and ground state.", "The gap in r²SCAN is typically 20 to 30% too narrow, by our tests."], "caution": "Some of these results are doubtful; see the notes after them.", "values": {"host_band_gap_eV": 5.65, "stable_charges": [1, -1, -2, -3], "transition_levels": [{"charges": "+1/-1", "above_valence_band_eV": 3.97, "below_conduction_band_eV": 1.68}, {"charges": "-1/-2", "above_valence_band_eV": 5.37, "below_conduction_band_eV": 0.28}, {"charges": "-2/-3", "above_valence_band_eV": 5.4, "below_conduction_band_eV": 0.25}]}, "structure": {"cell": {"a": 10.61}, "sites": [["Y", "8a", 0, 0, 0], ["Y", "24d", 0.2826, 0, 0.25], ["O", "48e", 0.0983, 0.1408, 0.6299]], "relaxed_in": "r²SCAN", "starting_structure": "a measured one from the Crystallography Open Database"}, "ground_state": {"method": "r²SCAN", "program": "our DFT code", "energy_above_hull_meV_per_atom": 0, "magnetic_order": "none"}, "notes_on_the_results": {"notes": ["Charges from +1 to −3 were calculated, in a supercell of 80 atoms whose images lie 10.6 Å apart. There, at one mean-value k-point, away from Γ, VASP relaxed 31 defect structures with PBEsol, and then, with r²SCAN, the best at each charge that the defect held. A relaxation stops, often at its first step in the second functional, once it is predicted to gain under 4 meV more in the first or 8 meV in the second, and that gain is counted. One that runs out of steps may have up to 50 meV left. The size correction (after Kumagai and Oba) uses a static permittivity of 12.8. Each of two sites of Y had its own search through the charges. The numbers here are for the site Y1, on which the defect costs least in r²SCAN, to within 0.05 eV, at a charge of −1.", "VASP then relaxed the perfect cell and five of the defect's structures in HSE06, on the same lattice. The perfect cell's atoms moved by up to 0.01 Å, which gained 0.01 eV, and the defect's structures were given the same moves beforehand. The valence-band top is the perfect cell's highest level, moved by r²SCAN's step from its k-point to the true top, and the gap of 5.7 eV is HSE06's by our DFT code.", "With r²SCAN, VASP also relaxed the states that are stable or nearly so in a larger supercell, of 160 atoms whose images lie 15.0 Å apart, and corrected them likewise. That changed their energies by +0.01 eV at +1, 0.00 eV at 0, 0.00 eV at −1, −0.08 eV at −2 and −0.14 eV at −3. HSE06 wasn't run in that cell, and its energies at those charges are given the same changes.", "As the Fermi level rises through the gap, the defect's charge goes from +1 to −1, then −2, then −3. (+1/−1) lies 3.97 eV above the valence-band top and 1.68 eV below the conduction-band bottom. It takes more than one electron at once (negative U), and there the charge 0 lies 0.45 eV higher. (−1/−2) lies 5.37 eV above the valence-band top and 0.28 eV below the conduction-band bottom. (−2/−3) lies 5.40 eV above the valence-band top and 0.25 eV below the conduction-band bottom.", "Counting from the valence-band top, the study from r²SCAN's energies, in the same gap, has (+1/−1) at 4.01 eV; (−1/−2) at 5.34 eV; (−2/−3) at 5.46 eV.", "At a charge of +1, it has 6 O at 2.12 Å, where Y had 6 O at 2.29 Å. At a charge of −1, it has 6 O at 2.44 to 2.48 Å, where Y had 6 O at 2.29 Å. At a charge of −2, with one unpaired electron and 45% of the atoms' spin on one Sn, it has 6 O at 2.40 to 2.80 Å, where Y had 6 O at 2.29 Å, and lies 0.5 Å off the site. At a charge of −3, it has 3 O at 2.39 Å, where Y had 6 O at 2.29 Å (of which 3 O are now 3.12 Å away), and lies 0.7 Å off the site.", "The defect's own relaxation in HSE06 gained 0.01 eV at +1, 0.00 eV at 0, 0.00 eV at −1, 0.02 eV at −2 and 0.02 eV at −3.", "The following capture's numbers are only for information, and aren't settled, since one of its two states isn't counted as stable. At a charge of −1 the defect can capture a hole from the valence-band top, which frees 3.52 eV. The atoms then move, by 2.3 amu^½ Å in mass-weighted distance, and give 1.36 eV to phonons, so the emission peaks at 2.15 eV. Of that relaxation, 0.34 eV is the correction for the cell's size, mostly for the ions' polarisation beyond it. The motion and its forces are only those within the cell. By the forces that set off that motion, the phonons' mean energy is 50 meV, and so the Huang–Rhys factor is 28. That makes the band 0.61 eV wide at half its height in the cold, and 0.71 eV at 300 K. The two states' parabolas cross 0.85 eV up, which is the classical barrier to capture without light. Any error in HSE06's gap passes into these energies. This capture is at the level (0/−1), 3.52 eV above the valence-band top and 2.13 eV below the conduction-band bottom. That isn't among the levels above, since the state at a charge of 0 misses being stable by 0.45 eV where it comes nearest. In that state, with one unpaired electron and 43% of the atoms' spin on one Sn, it has 6 O at 2.28 Å, where Y had 6 O at 2.29 Å.", "That near the conduction-band bottom, and at so high a charge, (−1/−2) and (−2/−3) may not lie in the gap at all, given the error of the correction for the cell's size.", "The levels on the other site are only for information, and are from r²SCAN's energies in the first supercell, counted from HSE06's valence-band top. On Y2 it costs 0.14 eV more in mid-gap, and has (+1/−1) at 4.03 eV.", "The charge −2 is stable by only 0.02 eV, which is within this method's error, so it may not be stable at all. In the study in r²SCAN, the last electron at a charge of −2 and −3 is bound hardly more deeply, if at all, than one that traps itself in the perfect crystal, which gains perhaps 0.41 eV with its self-interaction avoided. So it may belong or pass to the host, and those charges may not be stable. HSE06 often makes so wide a gap too narrow, by a few tenths of an eV or, in the widest, by over 2 eV, so levels may lie further from one edge or both than is given, and one just inside the true gap may be missed.", "The functionals r²SCAN, HSE06 and DD-RSH-CAM agree that this defect can turn positive (a donor level) or negative (an acceptor level), and that it is stable at a charge of +1, −1, −2 and −3. A level counts here however deep it is, and needn't dope the crystal. Of the levels that can be compared, (−2/−3) differs most: r²SCAN, HSE06 and DD-RSH-CAM put it 97%, 96% and 91% of the way up their gaps, and differ by 6% of the gap. These results aren't independent: each hybrid starts from r²SCAN's structures and spins and tries no other charge, and r²SCAN takes HSE06's band edges.", "Across a series of dopants on Y's site in this crystal, r²SCAN, HSE06 and DD-RSH-CAM mostly agree on the trend of the levels that all three give as values. Among 10 dopants, 11 pairs of those levels have the same charges and lie at least 5% of the gap apart in some functional, and all three put 9 of these pairs in the same order. That leaves out any level that one of them doesn't settle, on which they may agree less. On whether a dopant can turn positive, negative, both or neither anywhere in the gap, they agree for 6 of the 8 whose stable charges all three give.", "The remaining notes are on the crystal's structure and ground state.", "Only estimates put some other structures of this formula higher, so one may still be lower. They rest partly on a stored DFT result in ABINIT's r²SCAN, shifted by a fit to the scale of our DFT code's r²SCAN, and partly on structures that a learned potential relaxed, and DFT didn't."]}, "run_times": {"this_property": ["Our DFT code, r²SCAN single point (40 atoms, 3×3×3 k-mesh): 11 s on 4 vCPUs (Intel Xeon 6975P-C).", "Our DFT code, HSE06 single point with band energies (40 atoms, 2×2×2 k-mesh, bands at 2 k-points): 1.7 min on 16 vCPUs (AMD EPYC).", "Our DFT code, r²SCAN single point with band energies (40 atoms, 32 k-points, bands at 4 k-points): 79 s on 4 vCPUs (AMD EPYC 7R43).", "Our DFT code, r²SCAN DFPT Γ-point phonons, permittivity and Born charges with their ground state (40 atoms, 3×3×3 k-mesh, further k-points of its own for the field's response): 6 s on one H100 GPU.", "pydefect, finite-size charge corrections, 40 runs: 2 to 4 s each on 4 vCPUs, summing to 99 s.", "Its runs, timed or not, include those on the perfect crystal, and the semilocal search for the defect's structures."]}}